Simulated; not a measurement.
{"formula": "Cu2MgSiSe4", "space_group": "Pmn2_1", "property": "point defect", "of": {"defect": "Se vacancy", "site": ["Se", "2a", 0, 0.3533, 0.8868]}, "method": {"name": "r²SCAN supercell at one k-point, searched from several starting structures in PBEsol, corrected for its size, and set against HSE06's band edges, with the energies of the states that are stable or nearly so from a larger supercell of 160 atoms", "program": "VASP 6.6.1, with our DFT code for the band edges and the permittivity, and pydefect 0.10.1 for the correction", "known_error": "Seven anion vacancies' levels were 0.6 eV from measured ones on average; formation energies were 0.5 eV off for Schottky and Frenkel pairs, nearly all in halides, and a like calculation of neutral oxygen vacancies was 0.8 eV off; those tests had no larger supercell."}, "notes": ["Only the nearest neighbours are listed, so longer bonds may be left out. An element's sites are numbered in the order in which the structure lists them.", "The remaining notes are on the crystal's structure and ground state.", "r²SCAN puts Cu's and Ag's filled d levels too high, so such a compound's gap is typically 0.6 to 1.1 eV too narrow, and can close."], "caution": "Some of these results are doubtful; see the notes after them.", "structure": {"cell": {"a": 7.955, "b": 6.782, "c": 6.514}, "sites": [["Cu", "4b", 0.2474, 0.177, 0], ["Mg", "2a", 0, 0.3461, 0.4889], ["Si", "2a", 0, 0.6764, 0.9913], ["Se", "2a", 0, 0.3533, 0.8868], ["Se", "2a", 0, 0.6967, 0.344], ["Se", "4b", 0.2315, 0.8409, 0.8678]], "relaxed_in": "r²SCAN", "starting_structure": "a measured one from the Crystallography Open Database"}, "values": {"host_band_gap_eV": 2.1, "stable_charges": [1, 0], "further_charges_may_be_stable": true, "transition_levels": [{"charges": "+1/0", "above_valence_band_eV": null, "below_conduction_band_eV": null}], "formation_energy_with_fermi_level_at_valence_band_top_eV": {"+1": null, "0": 2.29}, "formation_energy_with_fermi_level_in_mid_gap_eV": 2.29, "growth_for_these_energies": {"favours_the_defect": "most", "chemical_potentials_from_elements_at_0_K_eV": {"Se": -0.62}, "in_equilibrium_with": ["the phases into which the crystal would decompose, in its place", "elemental Cu", "solid Cu₃SiSe₄ from OQMD", "solid Cu₄Si from our own calculations"]}, "opposite_growth": {"chemical_potentials_from_elements_at_0_K_eV": {"Se": -0.59}, "in_equilibrium_with": ["the phases into which the crystal would decompose, in its place", "elemental Cu", "solid Cu₃SiSe₄ from OQMD", "solid Mg₂SiSe₄ from the Materials Project", "solid MgSe from the Materials Project"], "adds_to_formation_energy_eV": 0.03}, "unpaired_electrons": {"+1": 1, "0": 0}}, "ground_state": {"method": "r²SCAN", "program": "our DFT code", "energy_above_hull_meV_per_atom": 14, "magnetic_order": "none"}, "notes_on_the_results": {"notes": ["Charges from +2 to 0 were calculated, in a supercell of 64 atoms whose images lie 12.3 Å apart. There, at one mean-value k-point, away from Γ, VASP relaxed 20 defect structures with PBEsol, and then, with r²SCAN, the best at each charge that the defect held. A relaxation stops, often at its first step in the second functional, once it is predicted to gain under 4 meV more in the first or 8 meV in the second, and that gain is counted. One that runs out of steps may have up to 50 meV left. The size correction (after Kumagai and Oba) uses a static permittivity of 8.8 to 9.3 by axis. Each of three sites of Se had its own search through the charges. The numbers here are for the site Se1, on which the defect costs least in r²SCAN, to within 0.1 eV, in mid-gap.", "Aligned by the mean electrostatic potential, HSE06's valence-band top lies 0.65 eV below r²SCAN's, and its conduction-band bottom 0.11 eV above r²SCAN's, whose gap is 1.34 eV with the supercell's settings. Unless it is said below, a deep level stays put while those edges move, so its depth changes by that edge's shift.", "With r²SCAN, VASP also relaxed the states that are stable or nearly so in a larger supercell, of 160 atoms whose images lie 15.9 Å apart, and corrected them likewise. That changed their energies by +0.04 eV at +2, +0.04 eV at +1 and +0.01 eV at 0. The results include those changes, while the structures, the relaxation that follows a capture and any other state's energy are the first cell's. Counting from the valence-band top, the first cell alone gave (+2/+1) at 0.19 eV; (+1/0) at 0.40 eV. Not all of that is settled.", "It isn't clear whether one of its orbitals shifts with a band edge from r²SCAN to HSE06, which leaves its donor level (between 1.73 and 2.10 eV below the conduction-band bottom) and its level (+2/+1) unsettled.", "At a charge of +2, one Mg atom nearby moves 1.1 Å away from the site, and then has 4 Se at 2.52 to 2.85 Å and 2 Cu at 3.03 Å. At a charge of +1, with one unpaired electron, one Mg atom nearby moves 1.1 Å away from the site, and then has 4 Se at 2.52 to 2.84 Å and 2 Cu at 3.06 Å. At a charge of 0, its nearest Si (at first 2.29 Å away) moves about 0.35 Å inwards, its 2 nearest Cu (at first 2.42 Å away) move about 0.6 Å outwards, and its nearest Mg (at first 2.59 Å away) moves about 0.5 Å inwards.", "These energies put the crystal 14 meV per atom above its competing phases of other formulas, which is within the functional's error, so it is taken as level with them, which narrows the chemical potentials' range or fixes them.", "At a charge of +1 the defect can capture an electron from the conduction-band bottom, which frees 1.73 eV. Its luminescence isn't settled, since its level (+1/0) turns on whether one of its orbitals moves with a band edge, which is in doubt, so these numbers are only for information. The atoms then rearrange, by 10.1 amu^½ Å in mass-weighted distance, and give 0.79 eV to phonons, so the emission peaks at 0.95 eV. Of that relaxation, 0.05 eV is the correction for the cell's size, mostly for the ions' polarisation beyond it. The motion and its forces are only those within the cell. An atom moves by 1.5 Å or more, so that distance is too long if a like site lies nearer. By the forces that set off that motion, the phonons' mean energy is 26 meV, and so the Huang–Rhys factor is 30. That makes the band 0.34 eV wide at half its height in the cold, and 0.49 eV at 300 K. The two states' parabolas cross 0.28 eV up, which is the classical barrier to capture without light. Any error in HSE06's gap passes into these energies.", "No run was made at a negative charge, since the search stops where PBEsol shows no level of the defect's own for more electrons, so such a state isn't ruled out. Not every starting structure settled in the search for a distortion that traps an electron at a charge of +2, so a lower state at a charge of +1 may have been missed.", "The levels on the other sites are only for information, and are from r²SCAN's energies in the first supercell, counted from HSE06's valence-band top. On Se3 it costs 0.16 eV more in mid-gap, and has (+1/0) at 0.31 eV. On Se2 it costs 0.03 eV more in mid-gap, and has no level in the gap. Another site is within 0.1 eV of the cheapest somewhere in the gap, and its donor and deepest levels may differ from the reported site's by over 0.25 eV, so the real crystal may have both sites' levels.", "These further numbers aren't settled. At a charge of +1 the search for a trapped electron found one that is bound by 1.86 eV, but its level reached the gap's other edge, where this method can't follow it. The distortion that traps the electron costs 0.13 eV, so that its light would peak at 0.11 eV.", "The energy at a charge of +2 turns on whether one of its orbitals shifts with a band edge from r²SCAN to HSE06, so neither that nor its levels are settled. A separate search, for the crystal's doping limits, found this defect lower in the first supercell, with a formation energy at the valence-band top of 4.00 eV at a charge of −1 and 5.91 eV at −2, though perhaps on another site. So a stable charge or a level may be missing or wrong here. Whether a charge more positive than +1 is stable isn't known, since that turns on an energy that this method can't give.", "These numbers aren't settled, and are only for information. With the Fermi level at the valence-band top, the formation energy came out at 1.73 eV at a charge of +2 and 1.93 eV at +1. Counted from the valence-band top, the runs put the level (+2/+1) at 0.20 eV and the level (+1/0) at 0.37 eV."]}, "run_times": {"this_property": ["Our DFT code, r²SCAN single point (16 atoms, 36 k-points): 23 s on 4 vCPUs (AMD EPYC).", "Our DFT code, HSE06 single point with band energies (16 atoms, 54 k-points, bands at 5 k-points): 5.0 min on 16 vCPUs (AMD EPYC).", "Our DFT code, r²SCAN single point with band energies (16 atoms, 54 k-points, bands at 4 k-points): 20 s on 4 vCPUs (AMD EPYC).", "Our DFT code, r²SCAN DFPT Γ-point phonons, permittivity and Born charges with their ground state (16 atoms, 72 k-points, further k-points of its own for the field's response): 10 min on 4 vCPUs (Intel Xeon 6975P-C).", "pydefect, finite-size charge corrections, 24 runs: 2 to 3 s each on 4 vCPUs, summing to 60 s.", "Its runs, timed or not, include those on the perfect crystal, and any on an element, but not those behind its hull of competing phases."]}}